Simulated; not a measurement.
{"material": "amorphous BInO₃ on 4H-SiC", "family": "amorphous insulators on GaN and silicon carbide", "design": {"channel": "4H-SiC", "host": "B", "guest": "In", "share": 0.5, "nitrogen": 0}, "what": "one periodic stack of amorphous BInO₃ and 4H-SiC(0001), with two interfaces", "formula": "In23B23C120H24O81Si120", "method": "Quenched from the melt with the learned potential PET-MAD, and partly relaxed in r²SCAN with the channel's inner planes held. The barriers use this stack's line-up, HSE06 edges for the channel, and dielectric-dependent PBE0 edges for the vibrating glass. The channel is two mirrored halves, whose backs are capped with hydrogen and face each other across a gap.", "check_against_measurements": {"summary": "Barriers for holes were compared with 18 photoemission values from three groups, mostly of simple oxides on GaN. A change of insulator within one group's values was 0.63 eV off, against 1.03 eV for predicting no change, but among the metal oxides alone it was hardly better than predicting no change. Barriers for electrons failed the same check (1.6 eV off, no better than no change), and oxynitrides, the interface's own dipole and the other properties are unchecked.", "properties": {"barrier for holes": {"bar": "missed, with an error in a change of 0.63 eV, where 0.5 was allowed and predicting no change gives 1.03", "least_change_taken_as_resolved": "0.65 eV"}}, "failed": {"barrier for electrons": "an error in a change of 1.63 eV, against a bar of 0.50 and 1.60 for predicting no change"}}, "known_limit": "Against 12 measured cases on GaN and SiC, ten of this method's conduction edges were within about 0.8 eV, as often high as low. MgO's was about 3 eV too low, and that of an oxide of Al and Ti 1.5 eV too high. So a change in the barrier for electrons between insulators was no better than predicting none.", "caveats": ["By our own rule, a cell is partly crystallised if its cations' strongest Bragg peak is over half a perfect crystal's. Glassy ones have 0.15 to 0.4 of it, and some lie between.", "The hybrid's gaps of these glasses can miss those of real films by about 2 eV either way. Silica's is 9.9 eV against a measured 8.9 (Afanas'ev and Stesmans, 2000), and MgO's barriers on GaN are 2.3 eV for holes and 0.1 for electrons, against a measured 1.2 and 2.8 (Supardan and colleagues, 2019)."], "quench_ps": 13.8, "partly_crystallised": false, "strongest_bragg_peak_of_the_cations": 0.142, "barriers_ev": {"electrons": -1.089, "holes": 2.839}, "r2scan_gap_at_one_k_point_ev": 0.031, "largest_force_left_ev_angstrom": 0.255, "structure_from_learned_potential": {"lattice_angstrom": [[9.228, 5.328, 0.0], [-9.228, 5.328, 0.0], [0.0, 0.0, 45.969]], "sites_fractional": [["Si", 0.999, 0.499, 0.5977], ["Si", 0.1673, 0.8312, 0.5951], ["Si", 0.9967, 0.9999, 0.5956], ["Si", 0.1623, 0.3316, 0.5962], ["Si", 0.3325, 0.6642, 0.5967], ["Si", 0.333, 0.1687, 0.5952], ["Si", 0.4995, 0.4998, 0.5946], ["Si", 0.6665, 0.8315, 0.5965], ["Si", 0.4988, 0.0001, 0.5963], ["Si", 0.6648, 0.332, 0.598], ["Si", 0.8349, 0.6659, 0.5967], ["Si", 0.8332, 0.1686, 0.5966], ["C", 0.1666, 0.6649, 0.5824], ["C", 0.3327, 0.9999, 0.5817], ["C", 0.1637, 0.166, 0.582], ["C", 0.3309, 0.4981, 0.5822], ["C", 0.4994, 0.832, 0.5829], ["C", 0.5006, 0.3338, 0.582], ["C", 0.6679, 0.6668, 0.5821], ["C", 0.8309, 0.0001, 0.5825], ["C", 0.6659, 0.1664, 0.5828], ["C", 0.8324, 0.4985, 0.5831], ["C", 0.0005, 0.8338, 0.5824], ["C", 0.9981, 0.333, 0.5822], ["Si", 0.1665, 0.666, 0.5417], ["Si", 0.3333, 0.9999, 0.5414], ["Si", 0.1659, 0.1666, 0.5414], ["Si", 0.3325, 0.4996, 0.5415], ["Si", 0.4998, 0.833, 0.5419], ["Si", 0.5006, 0.3334, 0.5415], ["Si", 0.6671, 0.6667, 0.5415], ["Si", 0.8327, 0.0002, 0.5416], ["Si", 0.6666, 0.1669, 0.542], ["Si", 0.833, 0.4994, 0.5422], ["Si", 0.0001, 0.8333, 0.5416], ["Si", 0.9994, 0.3333, 0.5417], ["C", 0.1667, 0.5, 0.5278], ["C", 0.3333, 0.8333, 0.5278], ["C", 0.1667, 1.0, 0.5278], ["C", 0.3333, 0.3333, 0.5278], ["C", 0.5, 0.6667, 0.5278], ["C", 0.5, 0.1667, 0.5278], ["C", 0.6667, 0.5, 0.5278], ["C", 0.8333, 0.8333, 0.5278], ["C", 0.6667, 1.0, 0.5278], ["C", 0.8333, 0.3333, 0.5278], ["C", 0.0, 0.6667, 0.5278], ["C", 0.0, 0.1667, 0.5278], ["Si", 0.1667, 0.5, 0.4866], ["Si", 0.3333, 0.8333, 0.4866], ["Si", 0.1667, 1.0, 0.4866], ["Si", 0.3333, 0.3333, 0.4866], ["Si", 0.5, 0.6667, 0.4866], ["Si", 0.5, 0.1667, 0.4866], ["Si", 0.6667, 0.5, 0.4866], ["Si", 0.8333, 0.8333, 0.4866], ["Si", 0.6667, 1.0, 0.4866], ["Si", 0.8333, 0.3333, 0.4866], ["Si", 0.0, 0.6667, 0.4866], ["Si", 0.0, 0.1667, 0.4866], ["C", 0.1667, 0.6667, 0.4729], ["C", 0.3333, 0.0, 0.4729], ["C", 0.1667, 0.1667, 0.4729], ["C", 0.3333, 0.5, 0.4729], ["C", 0.5, 0.8333, 0.4729], ["C", 0.5, 0.3333, 0.4729], ["C", 0.6667, 0.6667, 0.4729], ["C", 0.8333, 0.0, 0.4729], ["C", 0.6667, 0.1667, 0.4729], ["C", 0.8333, 0.5, 0.4729], ["C", 0.0, 0.8333, 0.4729], ["C", 0.0, 0.3333, 0.4729], ["Si", 0.1667, 0.6667, 0.4318], ["Si", 0.3333, 0.0, 0.4318], ["Si", 0.1667, 0.1667, 0.4318], ["Si", 0.3333, 0.5, 0.4318], ["Si", 0.5, 0.8333, 0.4318], ["Si", 0.5, 0.3333, 0.4318], ["Si", 0.6667, 0.6667, 0.4318], ["Si", 0.8333, 0.0, 0.4318], ["Si", 0.6667, 0.1667, 0.4318], ["Si", 0.8333, 0.5, 0.4318], ["Si", 0.0, 0.8333, 0.4318], ["Si", 0.0, 0.3333, 0.4318], ["C", 1.0, 0.5, 0.4183], ["C", 0.1667, 0.8333, 0.4183], ["C", 0.0, 0.0, 0.4183], ["C", 0.1667, 0.3333, 0.4183], ["C", 0.3333, 0.6667, 0.4183], ["C", 0.3333, 0.1667, 0.4183], ["C", 0.5, 0.5, 0.4183], ["C", 0.6667, 0.8333, 0.4183], ["C", 0.5, 1.0, 0.4183], ["C", 0.6667, 0.3333, 0.4183], ["C", 0.8333, 0.6667, 0.4183], ["C", 0.8333, 0.1667, 0.4183], ["Si", 1.0, 0.5, 0.3771], ["Si", 0.1667, 0.8333, 0.3771], ["Si", 0.0, 0.0, 0.3771], ["Si", 0.1667, 0.3333, 0.3771], ["Si", 0.3333, 0.6667, 0.3771], ["Si", 0.3333, 0.1667, 0.3771], ["Si", 0.5, 0.5, 0.3771], ["Si", 0.6667, 0.8333, 0.3771], ["Si", 0.5, 1.0, 0.3771], ["Si", 0.6667, 0.3333, 0.3771], ["Si", 0.8333, 0.6667, 0.3771], ["Si", 0.8333, 0.1667, 0.3771], ["C", 0.1667, 0.6667, 0.3633], ["C", 0.3333, 0.0, 0.3633], ["C", 0.1667, 0.1667, 0.3633], ["C", 0.3333, 0.5, 0.3633], ["C", 0.5, 0.8333, 0.3633], ["C", 0.5, 0.3333, 0.3633], ["C", 0.6667, 0.6667, 0.3633], ["C", 0.8333, 0.0, 0.3633], ["C", 0.6667, 0.1667, 0.3633], ["C", 0.8333, 0.5, 0.3633], ["C", 0.0, 0.8333, 0.3633], ["C", 0.0, 0.3333, 0.3633], ["H", 0.1667, 0.6667, 0.3401], ["H", 0.3333, 0.0, 0.3401], ["H", 0.1667, 0.1667, 0.3401], ["H", 0.3333, 0.5, 0.3401], ["H", 0.5, 0.8333, 0.3401], ["H", 0.5, 0.3333, 0.3401], ["H", 0.6667, 0.6667, 0.3401], ["H", 0.8333, 0.0, 0.3401], ["H", 0.6667, 0.1667, 0.3401], ["H", 0.8333, 0.5, 0.3401], ["H", 0.0, 0.8333, 0.3401], ["H", 0.0, 0.3333, 0.3401], ["Si", 0.9979, 0.503, 0.0008], ["Si", 0.17, 0.84, 0.0004], ["Si", 0.0007, 0.003, 0.9997], ["Si", 0.1712, 0.3398, 0.0001], ["Si", 0.33, 0.671, 0.9986], ["Si", 0.3333, 0.1696, 0.9994], ["Si", 0.4934, 0.5012, 0.9989], ["Si", 0.6641, 0.8366, 0.9984], ["Si", 0.5006, 0.0045, 0.9995], ["Si", 0.6751, 0.3413, 0.0002], ["Si", 0.8333, 0.6704, 0.9991], ["Si", 0.8382, 0.1711, 0.9981], ["C", 0.1645, 0.6697, 0.0138], ["C", 0.3353, 0.0049, 0.0144], ["C", 0.1671, 0.1703, 0.0136], ["C", 0.3331, 0.5056, 0.0142], ["C", 0.4991, 0.8367, 0.0132], ["C", 0.5037, 0.3377, 0.0125], ["C", 0.664, 0.6683, 0.0121], ["C", 0.8328, 0.0021, 0.0129], ["C", 0.6706, 0.1716, 0.0127], ["C", 0.834, 0.5054, 0.0147], ["C", 0.0001, 0.8365, 0.0135], ["C", 0.0026, 0.3371, 0.0133], ["Si", 0.1664, 0.6671, 0.0545], ["Si", 0.3337, 0.0009, 0.0547], ["Si", 0.1666, 0.1671, 0.0545], ["Si", 0.3334, 0.5013, 0.0546], ["Si", 0.4998, 0.8337, 0.0541], ["Si", 0.5009, 0.3342, 0.0541], ["Si", 0.6659, 0.6669, 0.0538], ["Si", 0.833, 0.0003, 0.0541], ["Si", 0.6674, 0.1674, 0.0541], ["Si", 0.8332, 0.501, 0.0551], ["Si", 1.0, 0.8338, 0.0544], ["Si", 0.0005, 0.3337, 0.0544], ["C", 0.1667, 0.5, 0.0683], ["C", 0.3333, 0.8333, 0.0683], ["C", 0.1667, 1.0, 0.0683], ["C", 0.3333, 0.3333, 0.0683], ["C", 0.5, 0.6667, 0.0683], ["C", 0.5, 0.1667, 0.0683], ["C", 0.6667, 0.5, 0.0683], ["C", 0.8333, 0.8333, 0.0683], ["C", 0.6667, 1.0, 0.0683], ["C", 0.8333, 0.3333, 0.0683], ["C", 0.0, 0.6667, 0.0683], ["C", 0.0, 0.1667, 0.0683], ["Si", 0.1667, 0.5, 0.1095], ["Si", 0.3333, 0.8333, 0.1095], ["Si", 0.1667, 1.0, 0.1095], ["Si", 0.3333, 0.3333, 0.1095], ["Si", 0.5, 0.6667, 0.1095], ["Si", 0.5, 0.1667, 0.1095], ["Si", 0.6667, 0.5, 0.1095], ["Si", 0.8333, 0.8333, 0.1095], ["Si", 0.6667, 1.0, 0.1095], ["Si", 0.8333, 0.3333, 0.1095], ["Si", 0.0, 0.6667, 0.1095], ["Si", 0.0, 0.1667, 0.1095], ["C", 0.1667, 0.6667, 0.1233], ["C", 0.3333, 0.0, 0.1233], ["C", 0.1667, 0.1667, 0.1233], ["C", 0.3333, 0.5, 0.1233], ["C", 0.5, 0.8333, 0.1233], ["C", 0.5, 0.3333, 0.1233], ["C", 0.6667, 0.6667, 0.1233], ["C", 0.8333, 0.0, 0.1233], ["C", 0.6667, 0.1667, 0.1233], ["C", 0.8333, 0.5, 0.1233], ["C", 0.0, 0.8333, 0.1233], ["C", 0.0, 0.3333, 0.1233], ["Si", 0.1667, 0.6667, 0.1643], ["Si", 0.3333, 0.0, 0.1643], ["Si", 0.1667, 0.1667, 0.1643], ["Si", 0.3333, 0.5, 0.1643], ["Si", 0.5, 0.8333, 0.1643], ["Si", 0.5, 0.3333, 0.1643], ["Si", 0.6667, 0.6667, 0.1643], ["Si", 0.8333, 0.0, 0.1643], ["Si", 0.6667, 0.1667, 0.1643], ["Si", 0.8333, 0.5, 0.1643], ["Si", 0.0, 0.8333, 0.1643], ["Si", 0.0, 0.3333, 0.1643], ["C", 1.0, 0.5, 0.1779], ["C", 0.1667, 0.8333, 0.1779], ["C", 0.0, 0.0, 0.1779], ["C", 0.1667, 0.3333, 0.1779], ["C", 0.3333, 0.6667, 0.1779], ["C", 0.3333, 0.1667, 0.1779], ["C", 0.5, 0.5, 0.1779], ["C", 0.6667, 0.8333, 0.1779], ["C", 0.5, 1.0, 0.1779], ["C", 0.6667, 0.3333, 0.1779], ["C", 0.8333, 0.6667, 0.1779], ["C", 0.8333, 0.1667, 0.1779], ["Si", 1.0, 0.5, 0.2191], ["Si", 0.1667, 0.8333, 0.2191], ["Si", 0.0, 0.0, 0.2191], ["Si", 0.1667, 0.3333, 0.2191], ["Si", 0.3333, 0.6667, 0.2191], ["Si", 0.3333, 0.1667, 0.2191], ["Si", 0.5, 0.5, 0.2191], ["Si", 0.6667, 0.8333, 0.2191], ["Si", 0.5, 1.0, 0.2191], ["Si", 0.6667, 0.3333, 0.2191], ["Si", 0.8333, 0.6667, 0.2191], ["Si", 0.8333, 0.1667, 0.2191], ["C", 0.1667, 0.6667, 0.2328], ["C", 0.3333, 0.0, 0.2328], ["C", 0.1667, 0.1667, 0.2328], ["C", 0.3333, 0.5, 0.2328], ["C", 0.5, 0.8333, 0.2328], ["C", 0.5, 0.3333, 0.2328], ["C", 0.6667, 0.6667, 0.2328], ["C", 0.8333, 0.0, 0.2328], ["C", 0.6667, 0.1667, 0.2328], ["C", 0.8333, 0.5, 0.2328], ["C", 0.0, 0.8333, 0.2328], ["C", 0.0, 0.3333, 0.2328], ["H", 0.1667, 0.6667, 0.2561], ["H", 0.3333, 0.0, 0.2561], ["H", 0.1667, 0.1667, 0.2561], ["H", 0.3333, 0.5, 0.2561], ["H", 0.5, 0.8333, 0.2561], ["H", 0.5, 0.3333, 0.2561], ["H", 0.6667, 0.6667, 0.2561], ["H", 0.8333, 0.0, 0.2561], ["H", 0.6667, 0.1667, 0.2561], ["H", 0.8333, 0.5, 0.2561], ["H", 0.0, 0.8333, 0.2561], ["H", 0.0, 0.3333, 0.2561], ["O", 0.9984, 0.5469, 0.8772], ["In", 0.496, 0.1855, 0.9403], ["In", 0.2339, 0.0911, 0.7108], ["In", 0.6826, 0.6502, 0.657], ["B", 0.0848, 0.0535, 0.8888], ["O", 0.4141, 0.4156, 0.8448], ["O", 0.6525, 0.5169, 0.7393], ["O", 0.6986, 0.6121, 0.7951], ["O", 0.255, 0.7137, 0.7447], ["O", 0.0045, 0.5009, 0.6323], ["O", 0.1007, 0.3031, 0.7998], ["O", 0.1607, 0.0634, 0.8625], ["O", 0.3673, 0.1789, 0.7467], ["B", 0.7389, 0.5066, 0.8], ["B", 0.0151, 0.1902, 0.7159], ["O", 0.4639, 0.0411, 0.7677], ["B", 0.0066, 0.7678, 0.7021], ["O", 0.2936, 0.5503, 0.7992], ["In", 0.428, 0.4269, 0.8887], ["In", 0.9976, 0.3597, 0.6632], ["O", 0.7316, 0.7263, 0.8578], ["In", 0.9554, 0.1208, 0.9338], ["O", 0.5, 0.5102, 0.6299], ["O", 0.3151, 0.6697, 0.9641], ["O", 0.8121, 0.2935, 0.6889], ["O", 0.8683, 0.6586, 0.71], ["O", 0.8351, 0.6654, 0.9639], ["B", 0.3685, 0.7021, 0.7991], ["O", 0.2325, 0.9258, 0.7394], ["O", 0.5561, 0.3104, 0.6972], ["B", 0.7606, 0.6412, 0.7293], ["B", 0.6283, 0.7556, 0.8629], ["B", 0.3291, 0.0381, 0.7613], ["O", 0.4131, 0.0189, 0.9105], ["O", 0.677, 0.8287, 0.632], ["In", 0.1895, 0.6938, 0.853], ["O", 0.4928, 0.9969, 0.6314], ["O", 0.116, 0.7353, 0.7061], ["O", 0.3198, 0.7787, 0.8144], ["B", 0.9826, 0.5712, 0.9059], ["In", 0.1666, 0.0031, 0.6519], ["O", 0.0018, 0.9986, 0.9641], ["B", 0.1566, 0.4392, 0.8096], ["O", 0.1794, 0.8547, 0.9652], ["O", 0.9817, 0.9645, 0.7943], ["O", 0.7033, 0.3557, 0.9629], ["B", 0.3241, 0.433, 0.9495], ["In", 0.3134, 0.5705, 0.7272], ["B", 0.6645, 0.9455, 0.828], ["O", 0.4967, 0.7606, 0.7836], ["O", 0.8405, 0.1735, 0.6323], ["O", 0.3202, 0.7142, 0.8894], ["O", 0.191, 0.3507, 0.9643], ["In", 0.8672, 0.3946, 0.8453], ["O", 0.7633, 0.9519, 0.9177], ["O", 0.4977, 0.0099, 0.9644], ["O", 0.1702, 0.8296, 0.6308], ["In", 0.5776, 0.1742, 0.6658], ["In", 0.5958, 0.3004, 0.7469], ["O", 0.7529, 0.7642, 0.7375], ["O", 0.7432, 0.8233, 0.6875], ["B", 0.6525, 0.8689, 0.9345], ["O", 0.8435, 0.6723, 0.6317], ["O", 0.5978, 0.8594, 0.8515], ["O", 0.315, 0.9592, 0.8553], ["O", 0.1925, 0.4899, 0.687], ["In", 0.001, 0.8227, 0.9399], ["O", 0.0806, 0.698, 0.9183], ["B", 0.2043, 0.788, 0.7312], ["In", 0.1758, 0.1744, 0.7825], ["In", 0.6266, 0.9916, 0.766], ["B", 0.8194, 0.2486, 0.7165], ["O", 0.9463, 0.259, 0.7272], ["O", 0.4269, 0.7782, 0.6931], ["O", 0.0848, 0.4835, 0.8286], ["O", 0.7135, 0.2105, 0.861], ["O", 0.0839, 0.1742, 0.8979], ["O", 0.9904, 1.0, 0.6314], ["In", 0.8205, 0.0076, 0.6596], ["In", 0.8768, 0.7755, 0.8251], ["O", 0.3416, 0.0161, 0.6783], ["In", 0.4982, 0.5548, 0.7732], ["O", 0.6945, 0.3794, 0.7866], ["O", 0.1048, 0.1623, 0.7329], ["O", 0.3346, 0.1781, 0.9646], ["O", 0.3347, 0.6605, 0.6324], ["B", 0.8451, 0.444, 0.9498], ["O", 0.3988, 0.3435, 0.7956], ["O", 0.5222, 0.5161, 0.6858], ["O", 0.317, 0.451, 0.9209], ["O", 0.8329, 0.0359, 0.7688], ["O", 0.6594, 0.837, 0.9632], ["O", 0.6312, 0.8883, 0.7236], ["O", 0.0364, 0.8982, 0.6902], ["O", 0.0201, 0.9233, 0.902], ["B", 0.7158, 0.8267, 0.7165], ["O", 0.3295, 0.1734, 0.6299], ["O", 0.9691, 0.4915, 0.9655], ["O", 0.6581, 0.3266, 0.6328], ["O", 0.5164, 0.6631, 0.8822], ["O", 0.5114, 0.8021, 0.9218], ["O", 0.4582, 0.4866, 0.9637], ["O", 0.701, 0.1892, 0.7347], ["B", 0.5581, 0.8948, 0.698], ["O", 0.8509, 0.1808, 0.9632], ["In", 0.3305, 0.8236, 0.6584], ["B", 0.8662, 0.9869, 0.7923], ["B", 0.4272, 0.3285, 0.8252], ["In", 0.3187, 0.823, 0.9349], ["O", 0.7828, 0.9389, 0.8177], ["B", 0.4718, 0.3679, 0.6901], ["In", 0.328, 0.4669, 0.6587], ["O", 0.5241, 0.3144, 0.903], ["O", 0.6297, 0.0102, 0.6803], ["O", 0.4654, 0.2259, 0.8325], ["O", 0.0752, 0.8188, 0.844], ["O", 0.6165, 0.0234, 0.8132], ["O", 0.9961, 0.1574, 0.686], ["B", 0.1796, 0.9499, 0.8548], ["B", 0.4466, 0.7256, 0.8971], ["O", 0.2532, 0.0264, 0.7876], ["In", 0.511, 0.1551, 0.8746], ["In", 0.4143, 0.0185, 0.8135], ["O", 0.8442, 0.5524, 0.8219], ["O", 0.8568, 0.466, 0.9204], ["O", 0.1551, 0.3335, 0.6316], ["O", 0.3249, 0.2852, 0.6852]]}, "structure_after_r2scan": {"lattice_angstrom": [[9.228, 5.328, 0.0], [-9.228, 5.328, 0.0], [0.0, 0.0, 45.969]], "sites_fractional": [["Si", 0.0, 0.5008, 0.5969], ["Si", 0.1671, 0.8295, 0.5947], ["Si", 0.9955, 0.9988, 0.5957], ["Si", 0.1616, 0.3298, 0.596], ["Si", 0.3331, 0.662, 0.5961], ["Si", 0.3331, 0.1657, 0.5959], ["Si", 0.5001, 0.498, 0.5947], ["Si", 0.666, 0.8312, 0.5965], ["Si", 0.4983, 0.9974, 0.5952], ["Si", 0.666, 0.3323, 0.5974], ["Si", 0.8352, 0.6657, 0.5969], ["Si", 0.833, 0.1684, 0.5966], ["C", 0.1678, 0.6645, 0.5822], ["C", 0.3326, 0.9987, 0.5819], ["C", 0.1644, 0.1646, 0.5828], ["C", 0.3311, 0.4957, 0.5825], ["C", 0.4992, 0.8303, 0.5827], ["C", 0.4998, 0.3315, 0.5824], ["C", 0.6676, 0.6661, 0.5826], ["C", 0.8306, 0.9999, 0.5829], ["C", 0.6658, 0.1654, 0.583], ["C", 0.8326, 0.4989, 0.583], ["C", 0.0004, 0.8334, 0.5828], ["C", 0.998, 0.3328, 0.5825], ["Si", 0.167, 0.6662, 0.5413], ["Si", 0.3332, 1.0, 0.5412], ["Si", 0.1663, 0.1663, 0.5416], ["Si", 0.3326, 0.4992, 0.5414], ["Si", 0.4999, 0.8327, 0.5415], ["Si", 0.5002, 0.3329, 0.5415], ["Si", 0.6672, 0.6667, 0.5415], ["Si", 0.8327, 0.0002, 0.5416], ["Si", 0.6668, 0.1668, 0.5417], ["Si", 0.833, 0.4997, 0.5419], ["Si", 0.0001, 0.8334, 0.5415], ["Si", 0.9994, 0.3333, 0.5416], ["C", 0.1667, 0.5, 0.5278], ["C", 0.3333, 0.8333, 0.5278], ["C", 0.1667, 1.0, 0.5278], ["C", 0.3333, 0.3333, 0.5278], ["C", 0.5, 0.6667, 0.5278], ["C", 0.5, 0.1667, 0.5278], ["C", 0.6667, 0.5, 0.5278], ["C", 0.8333, 0.8333, 0.5278], ["C", 0.6667, 1.0, 0.5278], ["C", 0.8333, 0.3333, 0.5278], ["C", 0.0, 0.6667, 0.5278], ["C", 0.0, 0.1667, 0.5278], ["Si", 0.1667, 0.5, 0.4866], ["Si", 0.3333, 0.8333, 0.4866], ["Si", 0.1667, 1.0, 0.4866], ["Si", 0.3333, 0.3333, 0.4866], ["Si", 0.5, 0.6667, 0.4866], ["Si", 0.5, 0.1667, 0.4866], ["Si", 0.6667, 0.5, 0.4866], ["Si", 0.8333, 0.8333, 0.4866], ["Si", 0.6667, 1.0, 0.4866], ["Si", 0.8333, 0.3333, 0.4866], ["Si", 0.0, 0.6667, 0.4866], ["Si", 0.0, 0.1667, 0.4866], ["C", 0.1667, 0.6667, 0.4729], ["C", 0.3333, 0.0, 0.4729], ["C", 0.1667, 0.1667, 0.4729], ["C", 0.3333, 0.5, 0.4729], ["C", 0.5, 0.8333, 0.4729], ["C", 0.5, 0.3333, 0.4729], ["C", 0.6667, 0.6667, 0.4729], ["C", 0.8333, 0.0, 0.4729], ["C", 0.6667, 0.1667, 0.4729], ["C", 0.8333, 0.5, 0.4729], ["C", 0.0, 0.8333, 0.4729], ["C", 0.0, 0.3333, 0.4729], ["Si", 0.1667, 0.6667, 0.4318], ["Si", 0.3333, 0.0, 0.4318], ["Si", 0.1667, 0.1667, 0.4318], ["Si", 0.3333, 0.5, 0.4318], ["Si", 0.5, 0.8333, 0.4318], ["Si", 0.5, 0.3333, 0.4318], ["Si", 0.6667, 0.6667, 0.4318], ["Si", 0.8333, 0.0, 0.4318], ["Si", 0.6667, 0.1667, 0.4318], ["Si", 0.8333, 0.5, 0.4318], ["Si", 0.0, 0.8333, 0.4318], ["Si", 0.0, 0.3333, 0.4318], ["C", 1.0, 0.5, 0.4183], ["C", 0.1667, 0.8333, 0.4183], ["C", 0.0, 0.0, 0.4183], ["C", 0.1667, 0.3333, 0.4183], ["C", 0.3333, 0.6667, 0.4183], ["C", 0.3333, 0.1667, 0.4183], ["C", 0.5, 0.5, 0.4183], ["C", 0.6667, 0.8333, 0.4183], ["C", 0.5, 1.0, 0.4183], ["C", 0.6667, 0.3333, 0.4183], ["C", 0.8333, 0.6667, 0.4183], ["C", 0.8333, 0.1667, 0.4183], ["Si", 1.0, 0.5, 0.3771], ["Si", 0.1667, 0.8333, 0.3771], ["Si", 0.0, 0.0, 0.3771], ["Si", 0.1667, 0.3333, 0.3771], ["Si", 0.3333, 0.6667, 0.3771], ["Si", 0.3333, 0.1667, 0.3771], ["Si", 0.5, 0.5, 0.3771], ["Si", 0.6667, 0.8333, 0.3771], ["Si", 0.5, 1.0, 0.3771], ["Si", 0.6667, 0.3333, 0.3771], ["Si", 0.8333, 0.6667, 0.3771], ["Si", 0.8333, 0.1667, 0.3771], ["C", 0.1667, 0.6667, 0.3633], ["C", 0.3333, 0.0, 0.3633], ["C", 0.1667, 0.1667, 0.3633], ["C", 0.3333, 0.5, 0.3633], ["C", 0.5, 0.8333, 0.3633], ["C", 0.5, 0.3333, 0.3633], ["C", 0.6667, 0.6667, 0.3633], ["C", 0.8333, 0.0, 0.3633], ["C", 0.6667, 0.1667, 0.3633], ["C", 0.8333, 0.5, 0.3633], ["C", 0.0, 0.8333, 0.3633], ["C", 0.0, 0.3333, 0.3633], ["H", 0.1667, 0.6667, 0.3401], ["H", 0.3333, 0.0, 0.3401], ["H", 0.1667, 0.1667, 0.3401], ["H", 0.3333, 0.5, 0.3401], ["H", 0.5, 0.8333, 0.3401], ["H", 0.5, 0.3333, 0.3401], ["H", 0.6667, 0.6667, 0.3401], ["H", 0.8333, 0.0, 0.3401], ["H", 0.6667, 0.1667, 0.3401], ["H", 0.8333, 0.5, 0.3401], ["H", 0.0, 0.8333, 0.3401], ["H", 0.0, 0.3333, 0.3401], ["Si", 0.9974, 0.5, 0.001], ["Si", 0.1708, 0.8366, 0.0003], ["Si", 0.0015, 0.9999, 0.9999], ["Si", 0.1711, 0.3372, 0.0005], ["Si", 0.3305, 0.6674, 0.9993], ["Si", 0.3338, 0.1676, 0.9994], ["Si", 0.4942, 0.4996, 0.9995], ["Si", 0.6659, 0.8348, 0.9984], ["Si", 0.5019, 0.0017, 0.9996], ["Si", 0.6737, 0.3376, 0.0005], ["Si", 0.8327, 0.667, 0.9995], ["Si", 0.8408, 0.1688, 0.9978], ["C", 0.1642, 0.6667, 0.0139], ["C", 0.3354, 0.002, 0.0142], ["C", 0.1668, 0.1673, 0.0136], ["C", 0.3328, 0.5026, 0.0147], ["C", 0.4996, 0.8336, 0.0131], ["C", 0.5031, 0.3351, 0.0127], ["C", 0.6641, 0.6664, 0.0123], ["C", 0.8334, 0.9994, 0.013], ["C", 0.671, 0.1684, 0.0126], ["C", 0.833, 0.502, 0.0149], ["C", 0.0005, 0.8332, 0.0136], ["C", 0.0026, 0.335, 0.0135], ["Si", 0.1665, 0.6668, 0.0546], ["Si", 0.334, 0.0007, 0.0547], ["Si", 0.1668, 0.1668, 0.0545], ["Si", 0.3335, 0.5011, 0.0549], ["Si", 0.5003, 0.8335, 0.0542], ["Si", 0.5011, 0.334, 0.0542], ["Si", 0.6662, 0.6668, 0.054], ["Si", 0.8334, 0.0003, 0.0541], ["Si", 0.668, 0.1671, 0.0541], ["Si", 0.8333, 0.5007, 0.0551], ["Si", 0.0004, 0.8335, 0.0545], ["Si", 0.0008, 0.3337, 0.0544], ["C", 0.1667, 0.5, 0.0683], ["C", 0.3333, 0.8333, 0.0683], ["C", 0.1667, 1.0, 0.0683], ["C", 0.3333, 0.3333, 0.0683], ["C", 0.5, 0.6667, 0.0683], ["C", 0.5, 0.1667, 0.0683], ["C", 0.6667, 0.5, 0.0683], ["C", 0.8333, 0.8333, 0.0683], ["C", 0.6667, 1.0, 0.0683], ["C", 0.8333, 0.3333, 0.0683], ["C", 0.0, 0.6667, 0.0683], ["C", 0.0, 0.1667, 0.0683], ["Si", 0.1667, 0.5, 0.1095], ["Si", 0.3333, 0.8333, 0.1095], ["Si", 0.1667, 1.0, 0.1095], ["Si", 0.3333, 0.3333, 0.1095], ["Si", 0.5, 0.6667, 0.1095], ["Si", 0.5, 0.1667, 0.1095], ["Si", 0.6667, 0.5, 0.1095], ["Si", 0.8333, 0.8333, 0.1095], ["Si", 0.6667, 1.0, 0.1095], ["Si", 0.8333, 0.3333, 0.1095], ["Si", 0.0, 0.6667, 0.1095], ["Si", 0.0, 0.1667, 0.1095], ["C", 0.1667, 0.6667, 0.1233], ["C", 0.3333, 0.0, 0.1233], ["C", 0.1667, 0.1667, 0.1233], ["C", 0.3333, 0.5, 0.1233], ["C", 0.5, 0.8333, 0.1233], ["C", 0.5, 0.3333, 0.1233], ["C", 0.6667, 0.6667, 0.1233], ["C", 0.8333, 0.0, 0.1233], ["C", 0.6667, 0.1667, 0.1233], ["C", 0.8333, 0.5, 0.1233], ["C", 0.0, 0.8333, 0.1233], ["C", 0.0, 0.3333, 0.1233], ["Si", 0.1667, 0.6667, 0.1643], ["Si", 0.3333, 0.0, 0.1643], ["Si", 0.1667, 0.1667, 0.1643], ["Si", 0.3333, 0.5, 0.1643], ["Si", 0.5, 0.8333, 0.1643], ["Si", 0.5, 0.3333, 0.1643], ["Si", 0.6667, 0.6667, 0.1643], ["Si", 0.8333, 0.0, 0.1643], ["Si", 0.6667, 0.1667, 0.1643], ["Si", 0.8333, 0.5, 0.1643], ["Si", 0.0, 0.8333, 0.1643], ["Si", 0.0, 0.3333, 0.1643], ["C", 1.0, 0.5, 0.1779], ["C", 0.1667, 0.8333, 0.1779], ["C", 0.0, 0.0, 0.1779], ["C", 0.1667, 0.3333, 0.1779], ["C", 0.3333, 0.6667, 0.1779], ["C", 0.3333, 0.1667, 0.1779], ["C", 0.5, 0.5, 0.1779], ["C", 0.6667, 0.8333, 0.1779], ["C", 0.5, 1.0, 0.1779], ["C", 0.6667, 0.3333, 0.1779], ["C", 0.8333, 0.6667, 0.1779], ["C", 0.8333, 0.1667, 0.1779], ["Si", 1.0, 0.5, 0.2191], ["Si", 0.1667, 0.8333, 0.2191], ["Si", 0.0, 0.0, 0.2191], ["Si", 0.1667, 0.3333, 0.2191], ["Si", 0.3333, 0.6667, 0.2191], ["Si", 0.3333, 0.1667, 0.2191], ["Si", 0.5, 0.5, 0.2191], ["Si", 0.6667, 0.8333, 0.2191], ["Si", 0.5, 1.0, 0.2191], ["Si", 0.6667, 0.3333, 0.2191], ["Si", 0.8333, 0.6667, 0.2191], ["Si", 0.8333, 0.1667, 0.2191], ["C", 0.1667, 0.6667, 0.2328], ["C", 0.3333, 0.0, 0.2328], ["C", 0.1667, 0.1667, 0.2328], ["C", 0.3333, 0.5, 0.2328], ["C", 0.5, 0.8333, 0.2328], ["C", 0.5, 0.3333, 0.2328], ["C", 0.6667, 0.6667, 0.2328], ["C", 0.8333, 0.0, 0.2328], ["C", 0.6667, 0.1667, 0.2328], ["C", 0.8333, 0.5, 0.2328], ["C", 0.0, 0.8333, 0.2328], ["C", 0.0, 0.3333, 0.2328], ["H", 0.1667, 0.6667, 0.2561], ["H", 0.3333, 0.0, 0.2561], ["H", 0.1667, 0.1667, 0.2561], ["H", 0.3333, 0.5, 0.2561], ["H", 0.5, 0.8333, 0.2561], ["H", 0.5, 0.3333, 0.2561], ["H", 0.6667, 0.6667, 0.2561], ["H", 0.8333, 0.0, 0.2561], ["H", 0.6667, 0.1667, 0.2561], ["H", 0.8333, 0.5, 0.2561], ["H", 0.0, 0.8333, 0.2561], ["H", 0.0, 0.3333, 0.2561], ["O", 0.9999, 0.5148, 0.8795], ["In", 0.4902, 0.1688, 0.9402], ["In", 0.2429, 0.0792, 0.7109], ["In", 0.6819, 0.6547, 0.6564], ["B", 0.104, 0.0426, 0.8911], ["O", 0.3945, 0.3644, 0.846], ["O", 0.6254, 0.5082, 0.7424], ["O", 0.7285, 0.5919, 0.7974], ["O", 0.2339, 0.6907, 0.7496], ["O", 0.0086, 0.5107, 0.6317], ["O", 0.0913, 0.2463, 0.8064], ["O", 0.1857, 0.0331, 0.8683], ["O", 0.3972, 0.16, 0.7446], ["B", 0.7614, 0.479, 0.8007], ["B", 0.0271, 0.1714, 0.718], ["O", 0.4689, 0.0004, 0.7677], ["B", 0.984, 0.7468, 0.7049], ["O", 0.2663, 0.4929, 0.7972], ["In", 0.3677, 0.3588, 0.8901], ["In", 0.9971, 0.3635, 0.6602], ["O", 0.7248, 0.6843, 0.8606], ["In", 0.9616, 0.1088, 0.9333], ["O", 0.5029, 0.5037, 0.6305], ["O", 0.3138, 0.6585, 0.9647], ["O", 0.8603, 0.3252, 0.6944], ["O", 0.8374, 0.6436, 0.7115], ["O", 0.832, 0.6583, 0.9644], ["B", 0.348, 0.6436, 0.7983], ["O", 0.2411, 0.9134, 0.739], ["O", 0.5664, 0.3159, 0.6955], ["B", 0.7326, 0.6331, 0.7301], ["B", 0.6153, 0.7078, 0.8639], ["B", 0.3499, 0.023, 0.7601], ["O", 0.3978, 0.9954, 0.911], ["O", 0.6734, 0.8302, 0.6326], ["In", 0.1904, 0.6541, 0.8546], ["O", 0.4917, 0.9898, 0.6309], ["O", 0.0792, 0.7017, 0.7138], ["O", 0.3108, 0.7275, 0.8146], ["B", 0.9773, 0.5559, 0.9063], ["In", 0.1487, 0.9851, 0.6519], ["O", 0.0036, 0.9903, 0.9644], ["B", 0.1453, 0.3869, 0.8126], ["O", 0.1787, 0.8429, 0.9649], ["O", 0.9865, 0.9268, 0.7982], ["O", 0.7003, 0.3487, 0.9633], ["B", 0.3252, 0.4348, 0.9505], ["In", 0.3052, 0.5913, 0.7219], ["B", 0.655, 0.8922, 0.8267], ["O", 0.479, 0.6961, 0.784], ["O", 0.8409, 0.1762, 0.633], ["O", 0.3152, 0.6827, 0.8917], ["O", 0.1922, 0.3468, 0.9648], ["In", 0.869, 0.3551, 0.8491], ["O", 0.7601, 0.9591, 0.9176], ["O", 0.4992, 0.0021, 0.9643], ["O", 0.1688, 0.824, 0.6308], ["In", 0.5365, 0.1655, 0.6602], ["In", 0.6169, 0.3068, 0.7424], ["O", 0.7247, 0.7545, 0.738], ["O", 0.7329, 0.8255, 0.6882], ["B", 0.6541, 0.8631, 0.9343], ["O", 0.8449, 0.6751, 0.6322], ["O", 0.5854, 0.8085, 0.8501], ["O", 0.3219, 0.9197, 0.8549], ["O", 0.1977, 0.4955, 0.6841], ["In", 0.9989, 0.8099, 0.9404], ["O", 0.0734, 0.6902, 0.9162], ["B", 0.1864, 0.7676, 0.7348], ["In", 0.1684, 0.1368, 0.7828], ["In", 0.6748, 0.0304, 0.7668], ["B", 0.8611, 0.265, 0.7197], ["O", 0.9744, 0.2511, 0.7311], ["O", 0.4251, 0.7987, 0.6953], ["O", 0.0861, 0.4354, 0.8336], ["O", 0.7104, 0.1742, 0.8647], ["O", 0.1321, 0.1785, 0.8996], ["O", 0.9851, 0.9992, 0.632], ["In", 0.8173, 0.0101, 0.66], ["In", 0.8786, 0.7387, 0.8297], ["O", 0.327, 0.0023, 0.6779], ["In", 0.5213, 0.528, 0.7822], ["O", 0.7117, 0.3612, 0.784], ["O", 0.1154, 0.1383, 0.7353], ["O", 0.3344, 0.1723, 0.9646], ["O", 0.338, 0.6538, 0.6321], ["B", 0.8402, 0.4366, 0.9504], ["O", 0.4058, 0.3143, 0.7963], ["O", 0.5246, 0.52, 0.6869], ["O", 0.3206, 0.4575, 0.9219], ["O", 0.8552, 0.0177, 0.7719], ["O", 0.665, 0.8354, 0.9632], ["O", 0.6354, 0.907, 0.7245], ["O", 0.0278, 0.8758, 0.6917], ["O", 0.0003, 0.9264, 0.9051], ["B", 0.7039, 0.8296, 0.7167], ["O", 0.3313, 0.1619, 0.6316], ["O", 0.9661, 0.4872, 0.9658], ["O", 0.6635, 0.3293, 0.6326], ["O", 0.5044, 0.6212, 0.8833], ["O", 0.5145, 0.7796, 0.9217], ["O", 0.4582, 0.4856, 0.9646], ["O", 0.7399, 0.2083, 0.7379], ["B", 0.5588, 0.9189, 0.6995], ["O", 0.861, 0.1774, 0.963], ["In", 0.331, 0.8151, 0.656], ["B", 0.8701, 0.9461, 0.7943], ["B", 0.4229, 0.2879, 0.8263], ["In", 0.3174, 0.8043, 0.9345], ["O", 0.769, 0.8782, 0.8164], ["B", 0.4774, 0.3727, 0.6909], ["In", 0.3287, 0.4551, 0.6574], ["O", 0.5058, 0.2852, 0.9023], ["O", 0.6273, 0.034, 0.6821], ["O", 0.4651, 0.1875, 0.8324], ["O", 0.0756, 0.7857, 0.849], ["O", 0.6177, 0.9822, 0.8129], ["O", 0.9988, 0.1324, 0.6892], ["B", 0.1897, 0.9147, 0.8579], ["B", 0.4411, 0.6872, 0.899], ["O", 0.2705, 0.0128, 0.7863], ["In", 0.5054, 0.1268, 0.8749], ["In", 0.41, 0.9703, 0.8126], ["O", 0.8548, 0.512, 0.8241], ["O", 0.8506, 0.4573, 0.921], ["O", 0.1511, 0.3268, 0.632], ["O", 0.3303, 0.285, 0.6876]]}, "definitions": "The barrier for holes is the channel's valence edge less the insulator's, and that for electrons is the insulator's conduction edge less the channel's. By our own rule, the glass's valence edge passes over one filled level for every 20 anions, which in oxides usually puts it 0.2 to 0.7 eV under the highest, and with nitrogen can put it further. Its conduction edge passes over up to as many empty levels that are spread over fewer than ten atoms.", "run_times": ["r²SCAN and HSE06 on the channel's crystal (8 atoms): 8 s on 16 vCPUs (Intel Xeon).", "melt, quench and vibrations of the glass with PET-MAD, 6 runs (125 atoms): 1,385 to 3,505 s each on 4 vCPUs (AMD EPYC, Intel Xeon).", "r²SCAN relaxation of the glass in the DFT code, 6 runs (125 atoms): 205 to 581 s each on 16 vCPUs (AMD EPYC, Intel Xeon).", "levels of the glass in the DFT code, once with HSE06 and twice with dielectric-dependent PBE0, 6 runs (125 atoms): 385 to 1,865 s each on 16 vCPUs (AMD EPYC, Intel Xeon).", "melt and quench of the insulator on the channel with PET-MAD, 10 runs (295 atoms): 1,582 to 6,451 s each on 16 vCPUs (AMD EPYC).", "r²SCAN relaxation of the stack in the DFT code, 10 runs (391 atoms): 190 to 1,084 s each on 16 vCPUs (AMD EPYC, Intel Xeon)."]}